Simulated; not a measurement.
{"formula": "Mn2P2S7", "space_group": "C2", "property": "phonon spectrum", "method": {"name": "harmonic phonons by finite displacements in r²SCAN", "program": "The DFT code for the forces and phonopy 4.13 for the dynamical matrices, with our own scripts for the force constants, their interpolation and the sums", "known_error": "In our tests of r²SCAN on magnetic insulators, mostly with a U, the highest optical frequency at Γ, without any longitudinal shift, was typically 1% from the measured one and at worst 35% (17 crystals), and the entropy, which lacks the spins' part, up to 22% too low (4). Those tests had phonopy's usual interpolation, and not this one, which hasn't been tested against measurement. It's least sure for the softest sound waves, which it can make too stiff or too soft, and so for the displacements, above all in layers, chains or molecules."}, "notes": ["The force constants are from frozen waves at 6 distinct wavevectors, on a superlattice that is at least 11 Å across. One further wave was calculated apart, and the interpolation doesn't use it.", "The LO–TO splitting is from Born charges and ε∞ found by perturbation theory with PBEsol+U, on the crystal as relaxed in PBEsol+U, with a U of 3.9 eV on Mn, so the longitudinal modes and the highest frequency are less sure than the rest.", "The optical frequencies at Γ are without the shift of the longitudinal modes.", "The sums over the modes are given whether or not the crystal survives to each temperature, and leave out anharmonicity, thermal expansion and the spins' part.", "An instability between the calculated wavevectors could be missed, as could a weak one to a uniform strain.", "The Debye temperature is that of a Debye spectrum with the same mean frequency, and can lie far from the usual one, which rests on the sound waves.", "Wavevectors q are in the reciprocal axes of the conventional cell.", "The remaining notes are on the crystal's structure and ground state.", "r²SCAN can choose the wrong magnetic order, or give one to a crystal that really has none."], "caution": "The crystal's structure or ground state is in some doubt; see the notes after the results.", "values": {"has_imaginary_modes": false, "highest_frequency_cm-1": 626, "optical_frequencies_at_gamma_cm-1": [54, 64, 90, 92, 98, 108, 138, 142, 169, 171, 172, 202, 202, 218, 230, 258, 271, 283, 307, 308, 321, 326, 389, 404, 426, 479, 536, 566, 591, 601], "highest_longitudinal_frequency_at_gamma_cm-1": 619, "frequencies_at_zone_boundary_cm-1": {"q = (0, 0, 1/2)": [29, 33, 43, 47, 75, 84, 98, 104, 113, 119, 145, 161, 175, 179, 187, 205, 229, 231, 245, 280, 285, 307, 311, 327, 330, 392, 405, 458, 477, 533, 575, 592, 601], "q = (1, 0, 1/2)": [42, 55, 63, 76, 79, 90, 93, 101, 116, 119, 144, 149, 165, 174, 197, 216, 225, 230, 260, 275, 283, 307, 309, 325, 329, 387, 405, 426, 480, 540, 573, 612, 626], "q = (1/2, 1/2, 0)": [42, 51, 67, 69, 72, 79, 94, 112, 115, 133, 143, 149, 164, 169, 187, 213, 217, 234, 271, 288, 293, 303, 306, 315, 318, 387, 406, 425, 479, 546, 582, 606, 610], "q = (1/2, 1/2, 1/2)": [49, 56, 64, 71, 75, 86, 88, 112, 115, 117, 142, 155, 158, 180, 188, 200, 228, 234, 272, 277, 297, 304, 307, 314, 323, 387, 405, 428, 477, 547, 584, 600, 615], "q = (1, 0, 0)": [60, 64, 68, 76, 77, 84, 92, 105, 118, 124, 136, 155, 164, 170, 188, 216, 224, 226, 267, 284, 286, 298, 303, 326, 330, 388, 407, 433, 474, 536, 581, 615, 618]}, "dispersion_cm-1": {"(ζ, 0, 0)": {"ζ = 0": [0, 0, 0, 54, 66, 90, 92, 98, 108, 138, 149, 169, 171, 178, 202, 203, 220, 231, 258, 272, 283, 307, 316, 322, 326, 391, 404, 434, 479, 536, 566, 601, 612], "ζ = 1/2*": [42, 43, 61, 63, 72, 84, 91, 95, 115, 136, 138, 159, 170, 172, 194, 214, 220, 231, 263, 276, 284, 304, 311, 323, 328, 390, 406, 433, 476, 536, 573, 608, 615], "ζ = 1": [60, 64, 68, 76, 77, 84, 92, 105, 118, 124, 136, 155, 164, 170, 188, 216, 224, 226, 267, 284, 286, 298, 303, 326, 330, 388, 407, 433, 474, 536, 581, 615, 618]}, "(0, ζ, 0)": {"ζ = 0": [0, 0, 0, 55, 64, 92, 92, 99, 108, 138, 142, 169, 172, 175, 202, 202, 218, 230, 258, 271, 283, 308, 309, 321, 337, 389, 405, 426, 481, 536, 586, 591, 601], "ζ = 1/2*": [49, 57, 64, 70, 71, 82, 87, 111, 112, 132, 141, 148, 164, 172, 190, 213, 216, 235, 272, 289, 290, 304, 306, 313, 320, 386, 406, 425, 479, 545, 586, 605, 608], "ζ = 1": [60, 64, 68, 76, 77, 84, 92, 105, 118, 124, 136, 155, 164, 170, 188, 216, 224, 226, 267, 284, 286, 298, 303, 326, 330, 388, 407, 433, 474, 536, 581, 615, 618]}, "(0, 0, ζ)": {"ζ = 0": [0, 0, 0, 54, 69, 90, 92, 98, 110, 138, 144, 169, 171, 172, 202, 203, 222, 231, 258, 273, 283, 307, 310, 326, 330, 392, 404, 452, 479, 536, 566, 593, 601], "ζ = 1/4*": [17, 23, 43, 54, 64, 83, 96, 99, 112, 129, 147, 163, 174, 181, 188, 205, 225, 230, 253, 275, 285, 307, 311, 326, 330, 392, 404, 455, 478, 535, 571, 593, 601], "ζ = 1/2": [29, 33, 43, 47, 75, 84, 98, 104, 113, 119, 145, 161, 175, 179, 187, 205, 229, 231, 245, 280, 285, 307, 311, 327, 330, 392, 405, 458, 477, 533, 575, 592, 601]}}, "density_of_states": {"bin_width_cm-1": 40, "percent_of_modes": [1, 14, 12, 8, 9, 9, 5, 12, 4, 3, 6, 3, 0, 3, 4, 5]}, "mean_frequency_cm-1": 256, "mean_frequency_by_element_cm-1": {"Mn": 151, "P": 397, "S": 245}, "debye_temperature_of_the_mean_frequency_K": 491, "widest_gap_cm-1": 52, "branch_groups": [{"branches": 18, "range_cm-1": [0, 235], "kinetic_energy_percent": {"S": 63, "Mn": 27, "P": 10}}, {"branches": 7, "range_cm-1": [245, 337], "kinetic_energy_percent": {"S": 78, "Mn": 15}}, {"branches": 1, "range_cm-1": [386, 392], "kinetic_energy_percent": {"S": 76, "P": 22}}, {"branches": 1, "range_cm-1": [404, 407], "kinetic_energy_percent": {"S": 94}}, {"branches": 1, "range_cm-1": [425, 458], "kinetic_energy_percent": {"S": 63, "P": 36}}, {"branches": 1, "range_cm-1": [474, 481], "kinetic_energy_percent": {"P": 62, "S": 38}}, {"branches": 1, "range_cm-1": [533, 549], "kinetic_energy_percent": {"P": 57, "S": 42}}, {"branches": 3, "range_cm-1": [566, 626], "kinetic_energy_percent": {"P": 63, "S": 37}}], "zero_point_energy_meV_per_atom": 47.6, "vibrational_free_energy_meV_per_atom": {"50 K": 47, "100 K": 44, "200 K": 28, "298 K": 4, "600 K": -111, "1000 K": -321}, "vibrational_entropy_J_per_K_mol_atoms": {"50 K": 3.4, "100 K": 9.4, "200 K": 20.0, "298 K": 28.0, "600 K": 43.9, "1000 K": 56.3}, "isochoric_heat_capacity_J_per_K_mol_atoms": {"50 K": 5.9, "100 K": 11.8, "200 K": 18.5, "298 K": 21.3, "600 K": 23.9, "1000 K": 24.5}, "isochoric_specific_heat_at_298_K_J_per_g_K": 0.592, "mean_on_site_force_constant_N_per_m": {"Mn": 100, "P": 357, "S": 155}, "rms_displacement_along_one_axis_at_298_K_Å": {"Mn": 0.135, "P": 0.109, "S": 0.132}, "rms_displacement_along_one_axis_at_0_K_Å": {"Mn": 0.055, "P": 0.049, "S": 0.059}, "rms_displacement_by_axis_at_298_K_Å": {"Mn": {"a": 0.144, "b": 0.128, "c": 0.13}, "P": {"a": 0.11, "b": 0.114, "c": 0.105}, "S": {"a": 0.134, "b": 0.129, "c": 0.129}}}, "structure": {"cell": {"a": 10.71, "b": 5.809, "c": 8.414, "beta": 106.9}, "sites": [["Mn", "4c", 0.1974, 0, 0.6495], ["P", "4c", 0.0842, 0.97, 0.2063], ["S", "2a", 0, 0.1929, 0], ["S", "4c", 0.0414, 0.7604, 0.7294], ["S", "4c", 0.1407, 0.2232, 0.3898], ["S", "4c", 0.2306, 0.8027, 0.1524]], "relaxed_in": "r²SCAN", "starting_structure": "a calculated one from the Open Quantum Materials Database"}, "ground_state": {"method": "r²SCAN", "program": "dft", "energy_above_hull_meV_per_atom": 54, "magnetic_order": "antiferromagnetic"}, "notes_on_the_results": {"notes": ["For the interpolation, each force constant, apart from the dipoles' part, which is summed by Ewald's method, is shared among its pair's periodic images, with weights that fall as the seventh power of their distance, and the shares are then adjusted to meet Born and Huang's conditions of rotational invariance and zero stress. That leaves the modes at the superlattice's own wavevectors as they were calculated.", "Calculated apart, the lowest mode is 14 cm⁻¹ at q = (1/4, 0, −1/8), where the interpolation gives 15.", "The zone's boundary is listed only where a wave doubles the cell. The softest mode there has 54% of its kinetic energy on S, 33% on Mn and 13% on P.", "The forces are those of its calculated antiferromagnetic order at 0 K.", "The dispersion's lines are in the reciprocal axes of the conventional cell, and run from Γ up to the wave that doubles the primitive cell. A point with * is interpolated, which is least sure for the lowest branches, and can make a real mode imaginary, or an imaginary one real. At ζ = 0 the longitudinal modes have their shift for that direction.", "The remaining notes are on the crystal's structure and ground state.", "Without a U, the gap in r²SCAN of a compound with moments on an open d shell can be several times too narrow."]}, "run_times": {"this_property": ["r²SCAN single point, 170 runs (spin-polarised): from 10 s (22 atoms, 60 k-points) to 8.7 min (88 atoms, 20 k-points) on 16 vCPUs, summing to 3.8 h.", "PBEsol+U single point (22 atoms, 24 k-points, spin-polarised): 19 s on 4 vCPUs (Intel Xeon).", "PBEsol+U single point (22 atoms, 100 k-points, spin-polarised): 27 s on 16 vCPUs (Intel Xeon).", "PBEsol+U relaxation (22 atoms, 24 k-points, spin-polarised, 10 steps): 14 s on 16 vCPUs (AMD EPYC).", "PBEsol+U single point with band energies, 2 runs (22 atoms, 100 k-points, spin-polarised): 16 s (bands at 42 k-points) and 19 s (bands at 62 k-points) on 16 vCPUs (AMD EPYC).", "PBEsol+U DFPT permittivity and Born charges with their ground state (22 atoms, 36 k-points, further k-points of its own for the field's response, spin-polarised): 63 s on 16 vCPUs (Intel Xeon).", "phonopy, phonon spectrum and thermal properties from given force constants (11 atoms): 4 s on 4 vCPUs (AMD EPYC).", "phonopy, phonon spectrum and thermal properties from given force constants (11 atoms): 25 s on 1 vCPU (Intel Xeon).", "phonopy, phonon density of states from given force constants (11 atoms): 11 s on 1 vCPU (Intel Xeon).", "phonopy, phonon dispersion from given force constants (11 atoms): 1 s on 1 vCPU (Intel Xeon).", "Together these used 61 vCPU-hours."]}}